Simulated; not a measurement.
{"material": "amorphous Ti₀.₇Ga₀.₃O₁.₈₅ on monolayer MoTe₂", "family": "amorphous insulators on monolayer channels", "design": {"channel": "MoTe2", "host": "Ti", "guest": "Ga", "share": 0.3, "nitrogen": 0}, "what": "band alignment of amorphous Ti₀.₇Ga₀.₃O₁.₈₅ and monolayer MoTe₂, as the mean of 15 stacks", "method": "A stack is periodic, with one perfect trigonal prismatic sheet of 12 formula units between the two faces of a film of the insulator. The film was melted and quenched alone by the learned potential PET-MAD, with every mass set to 25 u, and four hydrogens on each face, which extra anions balance (two H₂O in an oxide). Restraints kept it within 21 Å, the anions apart, and each hydrogen on an anion near its face. That potential, with D3's dispersion, laid the sheet on the film and set the stack's height. Then r²SCAN+rVV10 relaxed its atoms for up to about eight steps at Γ, and r²SCAN at one other k-point lined up the sheet and the film's middle by the potentials at their atoms. The insulator's edges are medians over 6 cells of the glass alone, which PET-MAD quenched and r²SCAN relaxed. They are from PBE0 with 1/ε∞ of exact exchange, in one snapshot of PET-MAD's zero-point and 300 K vibrations. The sheet is cut from the 2H crystal, as r²SCAN+rVV10 relaxes that. Its edges are the free sheet's in HSE06, each moved as spin–orbit coupling moves r²SCAN's. The code is our DFT code, but for the crystal, the spin–orbit shifts and the glass's ε∞, which are VASP's. VASP is version 6.6.1, in our patched build r9 for the channel, and our patched build r10 for the permittivity. Stacks and cells of the glass are tested by their structures, with limits of our own, and those that fail are left out of the means. A stack fails if its film flew apart in the melt, if its film is polarised, if it holds a molecule of N₂, or if it partly crystallised. A cell of the glass fails for either of the last two reasons, and also counts as partly crystallised if neighbouring cations' bond-order vectors q₆ overlap by over 0.5 on average. One with a bond between two anions is also run in r²SCAN on 2×2×2 k-points, and fails unless it has a gap of at least 0.5 eV there. Any that fail several tests are counted under only one. The method's own check against measurements was made without these tests. A film counts as polarised if its ions' formal charges, such as −2 for O, add up to a dipole of over 15 e Å, or if its potential varies by over 1 eV with depth. That potential is r²SCAN's at the atoms, less the bulk glass's, averaged over each of six layers 3 Å deep, and without the part that the two surfaces share in the median of this design's films. In 1 of the 6 cells of the glass that count, the relaxation stopped with a force of over 0.1 eV/Å left. The largest is 0.46 eV/Å. In 6 of the 6 cells of the glass that count, the conduction edge passes over a different number of empty levels in the snapshot than at rest, so its shift with the vibrations is partly a change of level. PET-MAD gives forces in two ways, as the gradient of its energy and by a quicker direct prediction, which needn't agree with it. The glass alone was quenched with the gradient. The stacks, and the glasses in the method's own check against measurements, were quenched with the direct forces. The optical permittivity is from r²SCAN in VASP.", "check_against_measurements": {"summary": "This method failed its check, against 20 barriers for holes by photoemission on MoS₂ and WS₂ of one or more layers. A change of insulator was 1.31 eV off (root mean square), where 0.5 was allowed and predicting no change gives 1.28. The values were 1.0 eV off, and the worst, one each of TiO₂ and ZnO, 2.5 eV. Three changes of channel on silica were 0.95 eV off, against 0.57. Six conduction edges by internal photoemission were from 0.4 eV too low to 1.4 eV too high. These figures are from before hydrogen was tethered to the anions in the melt. The channel's gap, which the barrier for electrons subtracts, is unchecked, as are the density, the permittivity and the bonds.", "properties": {}}, "caveats": ["A stack has a gap if r²SCAN gives it over 0.3 eV at its one k-point. The others are averaged in, and the mean is unsound if they are the majority.", "By our own rule, a cell is partly crystallised if its cations' strongest Bragg peak is over half a perfect crystal's. Glassy ones have 0.15 to 0.4 of it, and some lie between.", "The hybrid's gaps of these glasses can miss those of real films by about 2 eV either way. Silica's is 9.9 eV against a measured 8.9 (Afanas'ev and Stesmans, 2000).", "The quick quench leaves defects in some films, such as molecules of water, or silicon with under four anions."], "caution": "Some of these results are doubtful; see the notes after them.", "percent_of_stacks_with_a_gap": 100.0, "channel_gap_ev": 1.373, "values": {"electron_barrier_ev": 0.206, "hole_barrier_ev": 3.467, "insulator_gap_ev": 5.047, "density_g_cm3": 3.751, "optical_permittivity": 4.312}, "standard_errors_of_sampling": {"electron_barrier_ev": 0.106, "hole_barrier_ev": 0.097, "insulator_gap_ev": 0.069, "density_g_cm3": 0.046, "optical_permittivity": 0.024}, "standard_deviation_between_stacks_ev": 0.351, "with_the_glass_edges_from": {"r2scan": {"electron_barrier_ev": -0.584, "hole_barrier_ev": 2.609}, "hse06": {"electron_barrier_ev": -0.077, "hole_barrier_ev": 3.28}, "dielectric_dependent_pbe0_at_rest": {"electron_barrier_ev": 0.222, "hole_barrier_ev": 3.58}}, "tests_of_the_structures": {"stacks": {"calculated": 16, "passed": 15, "polarised": 1}, "cells_of_the_glass": {"calculated": 6, "passed": 6}}, "estimate_for_four_sheets": {"how": "No such stack was calculated. Four free sheets' edges are placed by the potentials at their outermost sheet's atoms, in the monolayer's line-up. They are from a 6×6 k-mesh, which can widen the gap by about 0.1 eV.", "electron_barrier_ev": 0.226, "hole_barrier_ev": 3.46, "channel_gap_ev": 1.36}, "definitions": "The barrier for holes is the channel's valence edge less the insulator's, and that for electrons is the insulator's conduction edge less the channel's. By our own rule, the glass's valence edge passes over one filled level for every 20 anions, which in oxides usually puts it 0.2 to 0.7 eV under the highest, and with nitrogen can put it further. Its conduction edge passes over up to as many empty levels that are spread over fewer than ten atoms.", "notes_on_the_results": {"caveats": ["The barriers rest on the dipoles of the film's faces, which the potential and the assumed amount of hydrogen set, and the standard errors leave that out. The potential feels no long-range field, and nothing keeps a film unpolarised. So a stack's barriers are for the film's middle, between faces whose own can differ by up to 1 eV in the stacks that count. An insulator that is grown on a sheet may meet it quite differently, and its screening of the sheet's gap isn't included."]}, "run_times": ["r²SCAN and HSE06 on the channel in our DFT code, 2 runs (3 to 12 atoms): 17 to 235 s each on 16 vCPUs (AMD EPYC, Intel Xeon).", "melt and quench of the film with PET-MAD, 16 runs (163 atoms): 2,691 to 2,985 s each on 4 vCPUs (AMD EPYC).", "relaxation of the sheet on the film with PET-MAD and D3, 16 runs (199 atoms): 531 to 1,310 s each on 4 vCPUs (AMD EPYC, Intel Xeon).", "r²SCAN+rVV10 relaxation of the stack in our DFT code, 16 runs (199 atoms): 141 to 781 s each on 16 vCPUs (AMD EPYC, Intel Xeon).", "melt, quench and vibrations of the glass with PET-MAD, on its energy's gradient, 6 runs (114 atoms): 4,845 to 5,196 s each on 4 vCPUs (AMD EPYC).", "r²SCAN relaxation of the glass in our DFT code, 6 runs (114 atoms): 196 to 610 s each on 16 vCPUs (AMD EPYC).", "levels of the glass in our DFT code, once with HSE06 and twice with dielectric-dependent PBE0, 6 runs (114 atoms): 370 to 831 s each on 16 vCPUs (AMD EPYC, Intel Xeon)."]}